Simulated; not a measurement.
{"title": "A matched pair for the selective deposition of HfO₂: Hf(NMe₂)₄, with Hacac as the inhibitor, on W(110) and on Si₃N₄", "precursor": "Hf(NMe₂)₄ [tetrakis(dimethylamido)hafnium]", "inhibitor": "Hacac [acetylacetone (enol)]", "co-reactant": "H₂O [water]", "series": ["Selective deposition: each precursor, after Hacac [acetylacetone (enol)], on two surfaces. The first is bare W(110), and the second is amorphous Si₃N₄ with 4.3 NH₂ and 4.3 NH per nm²", "Selective deposition: Hf(NMe₂)₄ [tetrakis(dimethylamido)hafnium], after each inhibitor, on two surfaces. The first is bare W(110), and the second is amorphous Si₃N₄ with 4.3 NH₂ and 4.3 NH per nm²", "Selective deposition: Hf(NMe₂)₄ [tetrakis(dimethylamido)hafnium], after Hacac [acetylacetone (enol)], on two surfaces. The first is bare W(110), and the second is each member in turn"], "method": "Plane-wave PAW DFT, on periodic slabs. Learned potentials quenched any glass and proposed the poses and paths, and r²SCAN+rVV10 refined the lowest, so it gives the structures, bond lengths and charges. The other functionals' energies are single points on those structures, with hybrids only where the slab has a gap. A lower pose or path may exist, and only a few sorts of first reaction were searched. On a layer those were up to three sorts at what is left of the surface, and one attack on the inhibitor.", "known_errors": "Such calculations failed our test of whether they predict a measured selectivity. A kinetic rule, which we fixed beforehand, turned their energies into a call of growth on one surface, on the other, or with no selectivity. It was right for 22 of 50 published cases (44%), where always saying “no selectivity” is right for 25. Of the 25 selective cases it got 6 and had 3 backwards, and it called 9 of the other 25 selective. Where all the functionals agreed it was right for 19 of 38. On 24 further cases it got 11, as does that same guess. This tests the slabs, the energies and that rule together, and says nothing of any one energy's accuracy. The simpler comparisons of rates that are given here weren't tested themselves, and neither they nor the methods' agreement should be read as a forecast of whether or where a film grows. Each surface is one small, ideal patch, which is taken to stay as it is. A rate is that of the most reactive site that was found, however scarce, so a face with few such sites can seem as reactive as one with many. Steps, grain boundaries, dirt, later reactions, the precursor's decomposition in the gas and the growth of nuclei are left out, so a ratio of first steps' rates isn't a film's selectivity. This method's transition states missed our check against measurements: r²SCAN+rVV10 put 18 of 19, mostly of small molecules on silicon and metals, lower against the gas than experiments do, and was off by 0.38 eV on average (76% of their mean size, or 3.7 decades in a rate at 250 °C), and rev-vdW-DF2 by 0.30 eV (59%). A second check judged r²SCAN+rVV10's mean errors by pass marks that we fixed beforehand. Its measurements are mostly of small molecules, and its desorptions mostly of weakly bound ones, near 200 K. The 55 free-energy barriers to desorption from metals were 22% off, mostly too high, which passes, but is no better than guessing one value for all (rev-vdW-DF2 was 30% off, mostly too low, and misses). Without Au and Ag r²SCAN+rVV10's error is 32%, which would miss. The 31 on bare oxides and graphite were 18% off, which passes (rev-vdW-DF2 was 29% off, and misses). The 20 prefactors of desorption were 1.5 decades off, mostly too high, which only just passes, but is no better than guessing one value for all. The 16 free-energy barriers to a first reaction on metals were 26% off, mostly too low, which misses (rev-vdW-DF2 was 26% off, mostly too low, and misses). The 14 free-energy barriers to a layer's decomposition on metals were 51% off, mostly too high, which misses, and is no better than guessing one value for all (rev-vdW-DF2 was 50% off, and misses). The worst was four times too high, in a perfect layer that left its fragments no free site, and 3 more layers gave no value. The 10 chances that a precursor reacts at a collision were 4.2 decades off, too high in 8, which misses, and is no better than guessing one value for all (rev-vdW-DF2 was 4.0 decades off, too high in 8, and misses). About half of those references are our estimates from the dose that saturates a face, whereas the calculation is for its best site. The 12 chances that H₂ or CH₄ reacts at a collision with a metal were 1.6 decades off, too high in 12, which passes (rev-vdW-DF2 was 1.0 decades off, too high in 10, and passes). The 43 full layers' densities were 27% off, which misses. On metals the outcome was right for 42 of 43 molecules that react on heating, and 18 of 27 that leave whole, which misses. Another 5 of its slowest cases hadn't ended. No rate was checked for a precursor of Mo, Ru or Hf, on a native oxide, or for any precursor on a layer. The Si₃N₄ slab isn't in its lowest form. The values here count from the slab as it was prepared, unless they say otherwise.", "definitions": "Energies are electronic ones, in eV, with no zero-point term. A binding energy, a top and a reaction energy count from the surface and the molecule apart, and are negative where they lie lower. A reaction's top is its highest saddle, or what stands in for one, and its products may lie higher still. Its barrier is that top above the whole molecule's bound state, as it's given. No barrier was searched between that state and the gas or a path's start, so the desorption barrier is taken as the binding's size. A reaction's values are those of the site where its path was followed, and its product may lie lower at another. A table of the fastest reaction's rates takes each method's own fastest at each temperature. But on a layer each reaction's way in from the gas was followed too, and gives the top where it's the harder step. A layer's loss counts from the intact layer, with any co-reactant apart. It's that of one of the better-held molecules, so a weaker one may go sooner, and the last ones later. A method that has no value for it is given r²SCAN+rVV10's in the fates. Those and the uptakes are a freshly dosed layer's, before any co-reactant. A star marks what is bound to the surface, and ·H a molecule or ligand that has taken up a hydrogen.", "rates": {"about": "Rates are by transition-state theory, from each named method's energies on r²SCAN+rVV10's structures, with a value for each temperature. The spread is the range of the methods' logarithms. rev-vdW-DF2 and optB88-vdW are close kin, so their agreement shows little. Gases are ideal, with their translation, rigid rotation, symmetry number and spin. Calculated vibrations are r²SCAN+rVV10's harmonic ones, of the whole molecule and of the surface's light atoms that it engages. A small imaginary one counts as real, and any under 50 cm⁻¹ is raised to that. Estimated vibrations come from a rule of ours, which turns a gas's rigid motions into soft vibrations and is fitted to calculated ones, so their prefactors are only typical ones. On 919 calculated states, most of them outside that fit, it misses the free energy's thermal part by 12% on average (about 13-fold in a rate at 280 °C), and by far more with bulky ligands, so it's shifted to match a like calculated state where there is one. For a bulky precursor that is bonded or reacting on an insulator's layer, that shift instead comes from fits of ours to how tightly its structure is held, made on about 4,000 calculated states. With each face left out in turn, they miss those states' thermal part by 5% on average (about threefold in a rate at 250 °C). They're less sure in the most crowded states, and at a top that is no saddle. On a conductor's layer the same fits are used, and are less sure, since they were made on insulators. They're corrected there by half of their mean miss on the clean face, for that precursor or else for others. Every site is taken to cover 0.2 nm², to match the calculated one, to ignore its neighbours and to trap each molecule that strikes it while it's empty. Desorption follows from that by detailed balance. “At once” marks a constant over kT/h, about 10¹³ s⁻¹, where this theory fails and no spread is given. A reaction's rate is how fast an unreacted site is converted for good, if that were its only reaction. A product can fall back until its by-product leaves, or until a further step uses it up, which is assumed to take a second. Only the time that a site spends unreacted is counted, so a rate can exceed that step's. A layer's group that leaves as a molecule counts as lost only once it's in the gas. An H atom that splits off an arriving molecule on a metal is assumed not to return. The rate includes the wait for a molecule, so it can't exceed the collisions, and methods that all reach that limit may still differ on the barrier. Tunnelling, other conformers and a weakly bound molecule's free gliding are left out, so the spread isn't the whole error. These are single steps on an ideal face, and not rates of growth.", "celsius": [150, 250, 350], "pressures_Pa": {"precursor": 10, "inhibitor": 100, "co-reactant": 100}}, "surfaces": {"W(110)": {"is": "bare W(110)", "work_function_eV": {"r²SCAN+rVV10": 4.99}}, "Si₃N₄": {"is": "amorphous Si₃N₄ with 4.3 NH₂ and 4.3 NH per nm²", "note": "This is one patch of 1.2 nm² of one glass, whose sites differ from each other and from other patches'. Its top has tetrahedra that share an edge, which may be unusually reactive.", "slab's_band_edges_from_the_vacuum_eV": {"r²SCAN+rVV10": {"highest_filled": -4.53, "lowest_empty": -0.76}, "HSE06-D3(BJ)": {"highest_filled": -5.15, "lowest_empty": -0.75}}}}, "precursor_on_the_clean_surfaces": {"W(110)": {"cell": "1.13 nm², 64 atoms before the gas, 3×3 k-points and 510 eV", "whole_molecule": {"held_by": "3 bonds between its Hf and the face's W and 3 bonds between its N and the face's W", "shortest_distances_Å": {"its Hf to the face's W": 2.97, "its N to the face's W": 2.3}, "its_most_stretched_bond": "Hf–N, by 7%", "bader_charge_of_the_bound_molecule_e": -0.37, "binding_energy_eV": {"r²SCAN+rVV10": -4.02, "rev-vdW-DF2": -3.41, "optB88-vdW": -3.36, "spread": "0.66 eV (16%)"}, "vibrations": "calculated", "desorption": {"log10_prefactor_per_second_at_250_C": 23.8, "log10_rate_constant_per_second": {"r²SCAN+rVV10": [-23.7, -14.6, -8.5], "rev-vdW-DF2": [-16.6, -8.8, -3.6], "optB88-vdW": [-15.9, -8.3, -3.2], "spread": [7.8, 6.3, 5.3]}}}, "fastest_reaction_by_r²SCAN+rVV10_at_250_C": {"equation": "Hf(NMe₂)₄ → C₈H₂₃HfN₄* + H*, by C–H scission", "sort": "scission of one of its C–H bonds", "lengths_at_its_top_Å": {"C–H, parting": 1.48}, "bader_charge_of_the_gas's_atoms_at_its_end_e": -1.24, "barrier_eV": {"r²SCAN+rVV10": 0.4, "rev-vdW-DF2": 0.37, "optB88-vdW": 0.44, "spread": "0.07 eV (18%)"}, "top_eV": {"r²SCAN+rVV10": -3.62, "rev-vdW-DF2": -3.04, "optB88-vdW": -2.92, "spread": "0.70 eV (19%)"}, "reaction_energy_eV": {"r²SCAN+rVV10": -4.89, "rev-vdW-DF2": -4.13, "optB88-vdW": -3.96, "spread": "0.93 eV (19%)"}, "vibrations": "calculated", "log10_prefactor_per_second_at_250_C": 13.2}, "log10_rate_of_the_fastest_reaction_per_site_per_second": {"r²SCAN+rVV10": [4.1, 4.1, 4.0], "rev-vdW-DF2": [4.1, 4.1, 4.0], "optB88-vdW": [4.1, 4.1, 4.0], "spread": [0.0, 0.0, 0.0]}, "other_reactions": [{"equation": "Hf(NMe₂)₄ → Hf(NMe₂)₃* + NMe₂*", "doubts": ["Some of these results are doubtful; see the notes after them."], "r²SCAN+rVV10": {"top_eV": -3.58, "reaction_energy_eV": -4.24}, "notes_on_the_results": {"doubts": ["At 250 °C its product mostly falls back.", "One of its bonds parts where no saddle was located, so its saddle is that of another stage."]}}]}, "Si₃N₄": {"cell": "1.16 nm², 105 atoms before the gas, 1×1 k-points and 510 eV", "doubts": ["Some of these results are doubtful; see the notes after them."], "whole_molecule": {"held_by": "1 bond between its N and the face's Si and 2 bonds between its Hf and the face's N", "shortest_distances_Å": {"its N to the face's Si": 1.94, "its Hf to the face's N": 2.43}, "its_most_stretched_bond": "Hf–N, by 20%", "bader_charge_of_the_bound_molecule_e": -0.08, "binding_energy_eV": {"r²SCAN+rVV10": -1.25, "rev-vdW-DF2": -0.98, "optB88-vdW": -1.29, "HSE06-D3(BJ)": -1.34, "ωB97M-V": -1.46, "spread": "0.48 eV (38%)"}, "vibrations": "calculated", "desorption": {"log10_prefactor_per_second_at_250_C": 23.6, "log10_rate_constant_per_second": {"r²SCAN+rVV10": [10.5, 13.0, "at once"], "rev-vdW-DF2": ["at once", "at once", "at once"], "optB88-vdW": [9.9, 12.6, "at once"], "HSE06-D3(BJ)": [9.3, 12.1, "at once"], "ωB97M-V": [7.9, 10.9, 13.0]}}}, "fastest_reaction_by_r²SCAN+rVV10_at_250_C": {"equation": "N–H* + Hf(NMe₂)₄ → N–Hf(NMe₂)₃* + HNMe₂", "doubts": ["Some of these results are doubtful; see the notes after them."], "sort": "exchange of its NMe₂ with the face's N–H", "lengths_at_its_top_Å": {"N–H, parting": 1.32, "H–N, forming": 1.27, "Hf–N, forming": 2.56}, "barrier_eV": {"r²SCAN+rVV10": 0.34, "rev-vdW-DF2": 0.35, "optB88-vdW": 0.35, "HSE06-D3(BJ)": 0.41, "ωB97M-V": 0.47, "spread": "0.13 eV (38%)"}, "top_eV": {"r²SCAN+rVV10": -0.91, "rev-vdW-DF2": -0.63, "optB88-vdW": -0.94, "HSE06-D3(BJ)": -0.93, "ωB97M-V": -0.99, "spread": "0.36 eV (40%)"}, "reaction_energy_with_the_by_product_in_the_gas_eV": {"r²SCAN+rVV10": -0.33, "rev-vdW-DF2": -0.21, "optB88-vdW": -0.4, "HSE06-D3(BJ)": -0.52, "ωB97M-V": -0.39, "spread": "0.31 eV (94%)"}, "the_same_with_the_product_settled_to_a_lower_form_which_the_rates_do_not_use_eV": {"r²SCAN+rVV10": -1.11, "rev-vdW-DF2": -0.92, "optB88-vdW": -1.14, "HSE06-D3(BJ)": -1.28, "ωB97M-V": -1.27, "spread": "0.36 eV (32%)"}, "desorption_barrier_of_the_by_product_eV": {"r²SCAN+rVV10": 0.65, "rev-vdW-DF2": 0.51, "optB88-vdW": 0.64, "HSE06-D3(BJ)": 0.53, "ωB97M-V": 0.73, "spread": "0.22 eV (34%)"}, "vibrations": "calculated", "log10_prefactor_per_second_at_250_C": 13.1, "notes_on_the_results": {"doubts": ["A neighbouring proton served, and at the path's end its group hasn't got the reacting group's own in return.", "On its path the molecule comes near its periodic image, so the values include that contact."]}}, "log10_rate_of_the_fastest_reaction_per_site_per_second": {"r²SCAN+rVV10": [3.3, 1.8, 0.5], "rev-vdW-DF2": [0.6, -0.8, -1.7], "optB88-vdW": [3.8, 2.1, 0.8], "HSE06-D3(BJ)": [3.8, 2.1, 0.7], "ωB97M-V": [3.9, 2.6, 1.1], "spread": [3.3, 3.4, 2.8]}, "other_reactions": [{"equation": "Hf(NMe₂)₄ → HfC₈H₂₄N₄*, with new covalent bonds, with further changes of bonds", "doubts": ["Some of these results are doubtful; see the notes after them."], "r²SCAN+rVV10": {"top_eV": 0.07, "reaction_energy_eV": -2.14}, "notes_on_the_results": {"doubts": ["Bonds other than its own changed too, and the energies include that.", "Its reaction energy is that of a lower form of the product, to which no way was calculated."]}}], "notes_on_the_results": {"doubts": ["The bound molecule has a bond far longer than in the gas (Hf–N, by 20%), so it's only loosely called whole."]}}}, "inhibitor_on_the_clean_surfaces": {"W(110)": {"cell": "1.13 nm², 64 atoms before the gas, 3×3 k-points and 540 eV", "whole_molecule": {"held_by": "2 bonds between its O and the face's W and 6 bonds between its C and the face's W", "shortest_distances_Å": {"its O to the face's W": 2.01, "its C to the face's W": 2.2}, "its_most_stretched_bond": "C–O, by 11%", "bader_charge_of_the_bound_molecule_e": -1.36, "binding_energy_eV": {"r²SCAN+rVV10": -3.12, "rev-vdW-DF2": -2.61, "optB88-vdW": -2.42, "spread": "0.70 eV (22%)"}, "vibrations": "calculated", "desorption": {"log10_prefactor_per_second_at_250_C": 20.7, "log10_rate_constant_per_second": {"r²SCAN+rVV10": [-16.9, -9.7, -4.8], "rev-vdW-DF2": [-10.7, -4.7, -0.6], "optB88-vdW": [-8.5, -2.9, 0.9], "spread": [8.4, 6.8, 5.7]}}}, "fastest_reaction_by_r²SCAN+rVV10_at_250_C": {"equation": "Hacac → C₅H₇O₂* + H*, by C–H scission", "doubts": ["Some of these results are doubtful; see the notes after them."], "sort": "scission of one of its C–H bonds", "lengths_at_its_top_Å": {"C–H, parting": 1.46}, "bader_charge_of_the_gas's_atoms_at_its_end_e": -1.91, "barrier_eV": {"r²SCAN+rVV10": 0.19, "rev-vdW-DF2": 0.18, "optB88-vdW": 0.21, "spread": "0.03 eV (16%)"}, "vibrations": "calculated", "log10_prefactor_per_second_at_250_C": 13.2, "notes_on_the_results": {"doubts": ["Its reaction energy is that of a lower form of the product, to which no way was calculated."]}}, "log10_rate_of_the_fastest_reaction_per_site_per_second": {"r²SCAN+rVV10": [5.4, 5.4, 5.3], "rev-vdW-DF2": [5.4, 5.4, 5.3], "optB88-vdW": [5.4, 5.4, 5.3], "spread": [0.0, 0.0, 0.0]}, "other_reactions": [{"equation": "Hacac → acac* + H*, by O–H scission"}]}, "Si₃N₄": {"cell": "1.16 nm², 105 atoms before the gas, 1×1 k-points and 540 eV", "whole_molecule": {"held_by": "2 hydrogen bonds between its O and the face's H", "shortest_distances_Å": {"its O to the face's H": 2.11}, "bader_charge_of_the_bound_molecule_e": 0.0, "binding_energy_eV": {"r²SCAN+rVV10": -0.72, "rev-vdW-DF2": -0.67, "optB88-vdW": -0.85, "HSE06-D3(BJ)": -0.76, "ωB97M-V": -0.76, "spread": "0.18 eV (25%)"}, "vibrations": "calculated", "desorption": {"log10_prefactor_per_second_at_250_C": 17.4, "log10_rate_constant_per_second": {"r²SCAN+rVV10": [10.2, 11.6, 12.5], "rev-vdW-DF2": [10.8, 12.0, 12.9], "optB88-vdW": [8.6, 10.3, 11.4], "HSE06-D3(BJ)": [9.7, 11.2, 12.2], "ωB97M-V": [9.6, 11.1, 12.1], "spread": [2.2, 1.7, 1.5]}}}, "fastest_reaction_by_r²SCAN+rVV10_at_250_C": {"equation": "NH₂* + Hacac → acac* + NH₃ (one of its paths)", "doubts": ["Its top is the highest structure on the lowest way through all that DFT's search calculated, and may be no true saddle.", "Some of these results are doubtful; see the notes after them."], "sort": "condensation of its O–H with the face's N–H group", "lengths_at_its_top_Å": {"O–H, parting": 1.83, "H–N, forming": 1.02, "Si–O, forming": 1.73}, "barrier_eV": {"r²SCAN+rVV10": 1.0, "rev-vdW-DF2": 1.08, "optB88-vdW": 1.03, "HSE06-D3(BJ)": 1.06, "ωB97M-V": 0.92, "spread": "0.16 eV (16%)"}, "reaction_energy_with_the_by_product_in_the_gas_eV": {"r²SCAN+rVV10": -0.43, "rev-vdW-DF2": -0.37, "optB88-vdW": -0.56, "HSE06-D3(BJ)": -0.5, "ωB97M-V": -0.58, "spread": "0.21 eV (49%)"}, "vibrations": "calculated", "log10_prefactor_per_second_at_250_C": 11.9, "notes_on_the_results": {"doubts": ["An approximate top stands in for its transition state, so its rate is rough."]}}, "log10_rate_of_the_fastest_reaction_per_site_per_second": {"r²SCAN+rVV10": [-5.2, -4.3, -3.7], "rev-vdW-DF2": [-6.7, -5.5, -4.7], "optB88-vdW": [-4.1, -3.4, -2.9], "HSE06-D3(BJ)": [-5.5, -4.5, -3.8], "ωB97M-V": [-3.7, -3.1, -2.6], "spread": [3.0, 2.4, 2.1]}, "other_reactions": [{"equation": "Hacac → acac* + H*, by O–H scission, opening one of the face's Si–N bonds", "notes_on_the_results": {"doubts": ["At 250 °C its product mostly falls back."]}}, {"equation": "NH₂* + Hacac → acac* + NH₃ (one of its paths)", "r²SCAN+rVV10": {"reaction_energy_with_the_by_product_in_the_gas_eV": -0.04, "the_same_with_the_product_settled_to_a_lower_form_which_the_rates_do_not_use_eV": -0.2}}]}}, "inhibitor_layers": {"W(110)": {"form": "a layer of C₅H₇O₂ from Hacac, held by C–W and O–W bonds (Hacac → C₅H₇O₂* + ½ H₂)", "molecules_in_the_cell": 4, "molecules_per_nm2": 2.7, "height_Å": 4.1, "bonds_to_the_face": {"C–W": {"for_each_molecule": 4.0, "mean_Å": 2.34}, "O–W": {"for_each_molecule": 4.5, "mean_Å": 2.16}}, "share_of_the_face_hidden_from_above": 0.91, "widest_opening_from_above_Å": 1.3, "widest_opening_with_one_missing_Å": 5.1, "energy_of_adding_the_first_eV": {"r²SCAN+rVV10": -3.42, "rev-vdW-DF2": -3.03, "optB88-vdW": -3.04, "spread": "0.39 eV (11%)"}, "loss_by_H₂O": {"equation": "C₅H₇O₂* + H₂O → Hacac + OH*", "doubts": ["Some of these results are doubtful; see the notes after them."], "top_eV": {"r²SCAN+rVV10": 0.13, "rev-vdW-DF2": 0.26, "optB88-vdW": 0.24, "spread": "0.13 eV (100%)"}, "note": "In r²SCAN+rVV10 its top is crossed far faster than this, and the rate is set by the escape of what leaves.", "reaction_energy_with_the_by_product_adsorbed_eV": {"r²SCAN+rVV10": 0.06, "rev-vdW-DF2": 0.15, "optB88-vdW": 0.13, "spread": "0.09 eV"}, "reaction_energy_with_the_by_product_in_the_gas_eV": {"r²SCAN+rVV10": 2.45, "rev-vdW-DF2": 2.14, "optB88-vdW": 2.11, "spread": "0.34 eV (14%)"}, "the_same_with_the_product_settled_to_a_lower_form_which_the_rates_do_not_use_eV": {"r²SCAN+rVV10": 1.88, "rev-vdW-DF2": 1.63, "optB88-vdW": 1.62, "spread": "0.26 eV (14%)"}, "vibrations": "calculated", "notes_on_the_results": {"doubts": ["The layer is crowded, in that its weakest molecule gains 0.5 eV less than a lone one in r²SCAN+rVV10. Any one molecule's loss can relieve that, so a fast loss may only thin the layer."]}}}, "Si₃N₄": {"form": "a layer of C₅H₇O₂ from Hacac, held by O–Si bonds, in place of some of the face's NH₂ (Hacac + NH₂* → C₅H₇O₂* + NH₃)", "molecules_in_the_cell": 4, "molecules_per_nm2": 3.4, "height_Å": 4.0, "bonds_to_the_face": {"O–Si": {"for_each_molecule": 1.0, "mean_Å": 1.68}}, "hydrogen_bonds": {"the face's N–H to its O": {"for_each_molecule": 1.0, "mean_Å": 2.02}}, "share_of_the_face_hidden_from_above": 0.93, "widest_opening_from_above_Å": 1.2, "widest_opening_with_one_missing_Å": 3.9, "face's_protons_left_in_the_cell": {"N–H": 7}, "energy_of_adding_the_first_eV": {"r²SCAN+rVV10": -0.43, "rev-vdW-DF2": -0.37, "optB88-vdW": -0.56, "HSE06-D3(BJ)": -0.5, "ωB97M-V": -0.58, "spread": "0.21 eV (49%)"}, "notes_on_the_results": {"doubts": ["By r²SCAN+rVV10 this form wouldn't be taken up in 100 s at 100 Pa and then stay for a second, between 100 and 300 °C, so the layer may not form."]}}}, "precursor_on_a_full_layer": {"W(110)": {"cell": "1.48 nm², with 140 atoms in the slab and its layer, 2×2 k-points and a cutoff of 540 eV", "whole_molecule": {"held_by": "no bond or hydrogen bond, going by distances", "shortest_distances_Å": {"its Hf to an inhibitor's H": 3.19}, "height_of_its_Hf_above_the_undisturbed_layer's_highest_heavy_atom_Å": 3.6, "bader_charge_of_the_bound_molecule_e": 0.02, "binding_energy_eV": {"r²SCAN+rVV10": -0.78, "rev-vdW-DF2": -0.64, "optB88-vdW": -0.93, "spread": "0.29 eV (37%)"}, "vibrations": "estimated", "desorption": {"log10_prefactor_per_second_at_250_C": 19.1, "log10_rate_constant_per_second": {"r²SCAN+rVV10": [11.1, 12.6, "at once"], "rev-vdW-DF2": [12.8, "at once", "at once"], "optB88-vdW": [9.3, 11.2, 12.5], "spread": [3.5, null, null]}}}, "fastest_reaction_by_r²SCAN+rVV10_at_250_C": {"equation": "Hf(NMe₂)₄ → C₈H₂₃HfN₄* + H*, by C–H scission", "doubts": ["Some of these results are doubtful; see the notes after them."], "sort": "scission of one of its C–H bonds", "lengths_at_its_top_Å": {"C–H, parting": 1.71}, "barrier_eV": {"r²SCAN+rVV10": 1.78, "rev-vdW-DF2": 1.83, "optB88-vdW": 1.87, "spread": "0.09 eV (5%)"}, "top_eV": {"r²SCAN+rVV10": 0.99, "rev-vdW-DF2": 1.19, "optB88-vdW": 0.94, "spread": "0.25 eV (25%)"}, "reaction_energy_eV": {"r²SCAN+rVV10": 0.07, "rev-vdW-DF2": 0.27, "optB88-vdW": 0.01, "spread": "0.26 eV"}, "vibrations": "estimated", "log10_prefactor_per_second_at_250_C": 10.7, "notes_on_the_results": {"doubts": ["By r²SCAN+rVV10 at 250 °C its H could return within a second, so its rate holds only if that H is carried off.", "Its saddle wasn't followed down to the reactants and the products.", "Its product has a HfC₈H₂₃N₄ with no bond to the face or the layer. Whether that would stay wasn't calculated."]}}, "log10_rate_of_the_fastest_reaction_per_site_per_second": {"r²SCAN+rVV10": [-15.1, -13.1, -11.7], "rev-vdW-DF2": [-17.5, -15.0, -13.3], "optB88-vdW": [-14.4, -12.5, -11.2], "spread": [3.1, 2.5, 2.1]}, "other_reactions": [{"equation": "Hf(NMe₂)₄ → Hf(NMe₂)₃* + NMe₂*", "doubts": ["Some of these results are doubtful; see the notes after them."], "r²SCAN+rVV10": {"top_eV": 1.17, "reaction_energy_eV": -0.08}, "notes_on_the_results": {"doubts": ["Its saddle wasn't followed down to the reactants and the products.", "The search moved inhibitors by up to 1.8 Å across the face, and the energies include that. No barrier to those moves was calculated, so the layer may block more than this shows."]}}]}, "Si₃N₄": "It isn't given here, since this layer isn't shown to stay at any of these temperatures, by any of the methods."}, "precursor_on_a_layer_with_one_molecule_missing": {"W(110)": {"cell": "1.48 nm², with 126 atoms in the slab and its layer, 2×2 k-points and a cutoff of 540 eV", "not_searched": ["No further reaction was searched, since in the learned potential the precursor reacts freely with the face itself."], "whole_molecule": {"held_by": "no bond or hydrogen bond, going by distances", "shortest_distances_Å": {"its H to the face's W": 2.52}, "height_of_its_Hf_above_the_undisturbed_layer's_highest_heavy_atom_Å": 2.5, "bader_charge_of_the_bound_molecule_e": 0.0, "binding_energy_eV": {"r²SCAN+rVV10": -0.92, "rev-vdW-DF2": -0.73, "optB88-vdW": -0.99, "spread": "0.26 eV (28%)"}, "vibrations": "estimated", "desorption": {"log10_prefactor_per_second_at_250_C": 19.1, "log10_rate_constant_per_second": {"r²SCAN+rVV10": [9.5, 11.3, 12.6], "rev-vdW-DF2": [11.8, "at once", "at once"], "optB88-vdW": [8.6, 10.6, 12.0], "spread": [3.2, null, null]}}}, "fastest_reaction_by_r²SCAN+rVV10_at_250_C": {"equation": "Hf(NMe₂)₄ → C₈H₂₃HfN₄* + H*, by C–H scission", "doubts": ["Some of these results are doubtful; see the notes after them."], "sort": "scission of one of its C–H bonds", "lengths_at_its_top_Å": {"C–H, parting": 1.57}, "barrier_eV": {"r²SCAN+rVV10": 0.4, "rev-vdW-DF2": 0.4, "optB88-vdW": 0.49, "spread": "0.09 eV (22%)"}, "top_eV": {"r²SCAN+rVV10": -0.51, "rev-vdW-DF2": -0.33, "optB88-vdW": -0.5, "spread": "0.18 eV (35%)"}, "reaction_energy_eV": {"r²SCAN+rVV10": -1.48, "rev-vdW-DF2": -1.13, "optB88-vdW": -1.3, "spread": "0.35 eV (24%)"}, "vibrations": "estimated", "log10_prefactor_per_second_at_250_C": 12.1, "notes_on_the_results": {"doubts": ["By r²SCAN+rVV10 at 250 °C its H could return within a second, so its rate holds only if that H is carried off."]}}, "log10_rate_of_the_fastest_reaction_per_site_per_second": {"r²SCAN+rVV10": [3.8, 2.7, 1.8], "rev-vdW-DF2": [1.9, 0.9, 0.3], "optB88-vdW": [3.7, 2.6, 1.7], "spread": [1.9, 1.8, 1.5]}}, "Si₃N₄": "It isn't given here, since this layer isn't shown to stay at any of these temperatures, by any of the methods."}, "comparison": {"about": "These are calculated steps on ideal slabs, and no forecast of whether or where a film grows, even where the methods agree. A rule that we built on such steps called 22 of 50 published cases of selective deposition rightly (44%), where always saying “no selectivity” gets 25. What follows comes from the same states as the rates above. The precursor's uptake is how often an empty site gains it for at least a second. Where the bound molecule stays that long, every collision is assumed to count, less any that a calculated saddle before that state turns back. Otherwise it's the collisions times the chance of its likeliest reaction that leaves its central atom there. It has a range where a product can fall back or carry that atom off, or where the whole molecule, if it ignored its neighbours, would fill most sites but leaves within a second, as the further step that uses that state up takes a second or no time. Where r²SCAN+rVV10 has a by-product leave within that second, its calculated exit is the further step, and gives no range. By our own criterion the inhibitor stays where a lone molecule takes the layer's form within 100 s at 100 Pa, and then can't return to the gas within a second. A form that loses an H to a metal, or an acidic one to a bare metallic nitride's N or a metal's adsorbed O (whose hop to the metal is assumed), stays instead unless it's over 0.2 eV uphill in free energy, with that H adsorbed or gone as H₂ at 0.1 Pa, and always where we lack the H's energy. The layer is then taken to be complete, unless heat removes one of its molecules, or takes one over the top of a scission on a metal (other than a β hydrogen's), within a second, which may only thin it, and the precursor then has no rate. Nor has it where a form that wouldn't last crosses such a top, or loses one of two fragments other than H, sooner than it returns to the gas. Otherwise, where no form stays the surface is taken to be clean, though a few molecules may still break there, and where only another form does, whose layer wasn't calculated, the precursor has no rate. A layer is full by our own cut-off on what a further molecule gains, and a missing molecule's site is as it was before the inhibitor came. Further bonds, cross-links and reactions of a molecule's leftover ligands are left out, and only a few sorts of loss were searched. A form that has given off a by-product is assumed not to return, though on a hydroxylated oxide it might, by taking a neighbouring OH's proton.", "the_inhibitor's_fate": {"W(110)": {"note": "These leave out its decomposition, which has no calculated rate.", "r²SCAN+rVV10": ["stays unless it decomposes", "stays unless it decomposes", "stays unless it decomposes"], "rev-vdW-DF2": ["stays unless it decomposes", "stays unless it decomposes", "stays unless it decomposes"], "optB88-vdW": ["stays unless it decomposes", "stays unless it decomposes", "stays unless it decomposes"]}, "Si₃N₄": {"r²SCAN+rVV10": ["reacts too slowly to stay", "reacts too slowly to stay", "reacts too slowly to stay"], "rev-vdW-DF2": ["reacts too slowly to stay", "reacts too slowly to stay", "reacts too slowly to stay"], "optB88-vdW": ["reacts too slowly to stay", "reacts too slowly to stay", "reacts too slowly to stay"], "HSE06-D3(BJ)": ["reacts too slowly to stay", "reacts too slowly to stay", "reacts too slowly to stay"], "ωB97M-V": ["reacts too slowly to stay", "reacts too slowly to stay", "reacts too slowly to stay"]}}, "log10_of_the_precursor's_uptake_on_W(110)_over_that_on_Si₃N₄": {"without the inhibitor": {"r²SCAN+rVV10": [0.8, 2.3, 3.5], "rev-vdW-DF2": [3.5, 4.9, 5.8], "optB88-vdW": [0.3, 1.9, 3.3], "spread": [3.2, 3.0, 2.5]}}, "at_250_C": {"the inhibitor": "By r²SCAN+rVV10, on W(110) the inhibitor stays unless it decomposes, and on Si₃N₄ it reacts too slowly to stay. On W(110) the layer's form comes from scission of its O–H bond, but a lone molecule mostly reacts by scission of one of its C–H bonds, from which no way to that form was calculated. On W(110) no rate is given for the layer's loss by heat. On Si₃N₄ the inhibitor would react in about 10^4.3 s, so a longer dose or a slightly lower barrier would leave some of it. On Si₃N₄ the inhibitor's own barrier is rough, as its top is no saddle.", "without the inhibitor": "By r²SCAN+rVV10, on W(110) the precursor binds by 4.0 eV and stays, and is assumed to be taken up at every collision, which is an upper limit, as any barrier on its way in is left out. On Si₃N₄ the precursor is taken up by reacting (N–H* + Hf(NMe₂)₄ → N–Hf(NMe₂)₃* + HNMe₂), at about 10^2 s⁻¹. Its calculated uptake is at least tenfold faster on W(110) by all 3 methods. It's over 1 s⁻¹ on both by r²SCAN+rVV10 and optB88-vdW."}}, "run_times": {"about": "Measured hours of all the calculations that this pair draws on, most of which other records share. A card is a GPU.", "programs": ["dft", "dft", "PET-MAD-S 1.6.0", "simple-dftd3 1.7"], "r²SCAN+rVV10": {"core_hours": 997.59}, "rev-vdW-DF2": {"core_hours": 121.86}, "optB88-vdW": {"core_hours": 124.38}, "HSE06-D3(BJ)": {"core_hours": 1.16, "card_hours": 0.15}, "ωB97M-V": {"core_hours": 2.95, "card_hours": 0.26}, "searches, and other runs": {"core_hours": 477.54, "card_hours": 0.24}}}